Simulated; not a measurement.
{"formula": "Tl3Cr2PuSe6", "space_group": "C2/m", "property": "relaxed structure and formation energy", "method": {"name": "r²SCAN+rVV10", "program": "dft", "known_error": "On compounds of Pa to Cm in our tests, with or without rVV10, it missed over 50 measured formation enthalpies by 0.07 to 0.08 eV per atom and 147 volumes by 2.2% on average."}, "notes": ["A learned potential took the relaxation's first steps, and DFT finished it. No distortion of lower symmetry was looked for, except any that an order of spins or orbitals brings, so the crystal may be unstable against one.", "The values with spin–orbit coupling rest on a further run, with no atom moved and the spins started along c. All the others leave it out. With Pa to Cm we haven't tested the coupling's effect on the formation energy against measurement, and it can differ much between functionals and between programs.", "The hull is built from a list of measured and predicted phases of these elements, in the same method. Most of those were relaxed by a learned potential and then loosely by DFT, which in a few left the potential's cell as it was.", "In our tests the cohesive energies of 22 transition metals missed by 0.4 eV per atom on average, and a compound carries its elements' errors in proportion.", "In our tests the cohesive energies of Th to Cm missed by up to 1 eV per atom.", "Without spin–orbit coupling, which lowers free atoms of Tl, Pb, Bi and Po, the cohesive energy is too high.", "The density takes Pu's mass number as 244.", "The states at the Fermi level are averaged over about 0.1 eV.", "A label such as Tl1 counts that element's sites, in the structure's order.", "Our list of phases has no other structure of this formula, so none was compared.", "A partly filled 5f shell has several states in r²SCAN, and a calculation can end in one that is up to 0.1 eV per atom above the lowest, with another gap and another ranking of the magnetic orders.", "The moments on plutonium are the spins alone, without the orbital moment, which opposes the spin and is usually as large or larger. The real moments on plutonium, and their order, may be quite different, or they may vanish. With five 5f electrons plutonium's real moment is about 1 μB at most, and with six it is zero, so a larger spin here doesn't mean a larger real moment.", "Plutonium has no stable isotope, so this crystal is radioactive.", "Without a U, r²SCAN+rVV10 can turn an insulating sulfide or selenide with moments into a metal, as r²SCAN did GaV₄S₈ in our tests, though most such metals had no gap in HSE06 either.", "r²SCAN+rVV10 can give a metal moments that are too large, or that the real one lacks, and can choose the wrong order."], "caution": "Some of these results are doubtful; see the notes after them.", "values": {"formation_energy_eV_per_atom": -0.909, "energy_above_hull_meV_per_atom": 36, "cohesive_energy_eV_per_atom": 3.78, "band_gap_eV": 0.0, "states_at_fermi_level_per_eV_per_atom": 0.08, "unenhanced_sommerfeld_coefficient_mJ_per_K2_per_mol_of_atoms": 0.19, "density_g_per_cm3": 7.93, "volume_Å3_per_atom": 25.05, "magnetic_order": "ferromagnetic", "kind_of_order_is_decided_in_this_method": true, "net_moment_μB_per_formula_unit": 11.0, "formation_energy_with_spin_orbit_eV_per_atom": -0.87, "band_gap_with_spin_orbit_eV": 0.0, "states_at_fermi_level_with_spin_orbit_per_eV_per_atom": 0.36, "dimensions_of_bonding": 3, "is_polar": false, "nearest_neighbours_Å": {"Cr–Se": 2.56, "Pu–Se": 2.84, "Tl–Se": 3.17}, "neighbours": {"Tl1": "6 Se (2 at 3.17 and 4 at 3.30 Å)", "Tl2": "6 Se (2 at 3.17, 2 at 3.30 and 2 at 3.34 Å) and 1 Tl at 3.55 Å", "Cr": "6 Se (2 at 2.56 and 4 at 2.62 Å) [CrSe₆ octahedron, angles 82 to 97°]", "Pu": "6 Se (2 at 2.84 and 4 at 2.88 Å) [PuSe₆ octahedron, angles 83 to 97°]", "Se1": "2 Cr at 2.56 Å (98° apart), 1 Pu at 2.84 Å and 3 Tl (1 at 3.17 and 2 at 3.30 Å)", "Se2": "2 Cr at 2.62 Å (96° apart), 1 Pu at 2.88 Å and 3 Tl (1 at 3.17, 1 at 3.30 and 1 at 3.34 Å)"}, "shortest_distances_of_other_pairs_Å": {"Cr–Pu": 3.84, "Cr–Cr": 3.88}, "lowest_mixture_of_other_formulas": [{"formula": "TlCrSe2", "space_group": "P-3m1", "share_of_atoms": 0.667, "formation_energy_eV_per_atom": -0.72, "structure_is_by_analogy": true}, {"formula": "TlPuSe2", "space_group": "R-3m", "share_of_atoms": 0.333, "formation_energy_eV_per_atom": -1.394, "structure_is_from": "Alexandria"}], "energy_above_that_mixture_meV_per_atom": 36}, "structure": {"cell": {"a": 6.792, "b": 11.563, "c": 7.969, "beta": 106.14}, "sites": [["Tl", "2a", 0, 0, 0], ["Tl", "4g", 0, 0.3465, 0], ["Cr", "4h", 0, 0.1677, 0.5], ["Pu", "2d", 0, 0.5, 0.5], ["Se", "4i", 0.1957, 0, 0.6826], ["Se", "8j", 0.2499, 0.3176, 0.6965]], "relaxed_in": "r²SCAN+rVV10", "before_relaxation": {"source": "a calculated one from the Alexandria database", "space_group": "C2/m", "cell": {"a": 6.74, "b": 11.631, "c": 8.152, "beta": 106.25}, "sites": [["Tl", "2a", 0, 0, 0], ["Tl", "4g", 0, 0.3424, 0], ["Cr", "4h", 0, 0.1669, 0.5], ["Pu", "2d", 0, 0.5, 0.5], ["Se", "4i", 0.1987, 0, 0.6834], ["Se", "8j", 0.2454, 0.3185, 0.6896]]}}, "notes_on_the_results": {"notes": ["Through its 6 Se, each Tl shares edges with 6 Tl, 4 Cr and 2 Pu, and corners with 4 Cr and 2 Pu. Through its 6 Se, Cr shares edges with 6 Tl, 3 Cr and 3 Pu, and corners with 6 Tl. Through its 6 Se, Pu shares edges with 6 Tl and 6 Cr, and corners with 6 Tl.", "The formation energy is relative to hcp Tl, antiferromagnetic bcc Cr, distorted δ-Pu (not its usual form, antiferromagnetic in r²SCAN+rVV10, unlike the real metal) and trigonal Se.", "It has no gap, as the valence and conduction bands overlap, by at least 0.42 eV. r²SCAN puts the filled 5f levels of plutonium too high and the empty ones too low, which can close a gap, and then makes its magnetic order unreliable.", "With spin–orbit coupling it has no gap, as the valence and conduction bands, of both spins together, overlap by at least 0.33 eV. Without it there is none, as they overlap by at least 0.42 eV. The two overlaps come from different k-points, so a change in them needn't all be the coupling's."]}, "run_times": {"relaxation_and_ground_state": ["The learned potential PET-OMat, first guess at the structure, which DFT may not use (12 atoms): 8 s on 4 vCPUs (Intel Xeon).", "r²SCAN+rVV10 single point (12 atoms, 32 k-points, spin-polarised): 2.3 min on 4 vCPUs (Intel Xeon).", "r²SCAN+rVV10 single point, 18 runs (spin-polarised, light settings): from 49 s (24 atoms, 54 k-points) to 7.4 min (48 atoms, 32 k-points) on 16 vCPUs (Intel Xeon), summing to 42 min.", "r²SCAN+rVV10 relaxation, 4 runs (spin-polarised): from 5.7 min (24 atoms, 180 k-points, 4 steps) to 12 min (12 atoms, 180 k-points, 11 steps) on 16 vCPUs, summing to 31 min.", "r²SCAN+rVV10 single point with band energies, 4 runs (12 atoms, 360 k-points, spin-polarised): from 3.3 min (bands at 21 k-points) to 4.8 min (bands at 226 k-points) on 16 vCPUs (Intel Xeon), summing to 16 min.", "r²SCAN+rVV10 single point with density of states (12 atoms, 63 k-points, 504-point k-mesh for the density of states, spin-polarised): 2.0 min on 16 vCPUs (Intel Xeon).", "r²SCAN+rVV10+SOC single point with density of states, 2 runs (12 atoms, 63 k-points, 504-point k-mesh for the density of states): 11 to 12 min each on 16 vCPUs (Intel Xeon).", "r²SCAN+rVV10+SOC single point with band energies, 2 runs (12 atoms, 63 k-points, bands at 16 k-points): 5.7 to 5.8 min each on 16 vCPUs (Intel Xeon).", "Together these used 34 vCPU-hours."]}}